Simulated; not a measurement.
{"formula": "CeRh6Si4", "space_group": "P-6m2", "property": "electron–phonon coupling and superconductivity", "method": {"name": "An attempt at harmonic phonons and their coupling to the electrons by linear response in r²SCAN, without spin–orbit coupling, and then at the isotropic Eliashberg equations, with an assumed μ* of 0.13, the conventional value (arXiv:cond-mat/9604124), which we take at the phonons' root mean square energy", "program": "dft", "known_error": "In our tests on 39 superconductors it gave 0.3 to 5.5 times the measured transition temperature, and typically 1.3 times, on 20 its λ was typically 1.5 times the value inferred from experiment, and a few metals that hardly superconduct, or don't, got transitions of up to 12 K, but no crystal in those tests has f electrons among its bands."}, "notes": ["The DFT code relaxed the crystal again in r²SCAN, where its volume is the same. Linear response gave its harmonic phonons and their coupling to the electrons, on a mesh that stands for a supercell 11 Å wide. The electrons' smearing of 0.4 eV, with which the phonons were calculated, can hide a weak charge-density wave. For the sums over the Fermi surface, the phonons and their coupling were interpolated onto a much denser mesh.", "r²SCAN treats the f electrons of Ce as ordinary band electrons, which is wrong where they are nearly localised. Their repulsion, which is left out, makes them heavier, and can break pairs or bind them without phonons, so the real heat capacity and transition may be quite different. Spin–orbit coupling is left out, which may matter with Ce.", "The remaining notes are on the crystal's structure and ground state.", "r²SCAN leaves the 4f electron of trivalent Ce at the Fermi level, which can make an insulator a metal. A partly filled 4f shell has several states in r²SCAN, and a calculation can end in one that is up to 0.1 eV per atom above the lowest."], "caution": "Some of these results are doubtful; see the notes after them.", "structure": {"cell": {"a": 6.978, "c": 3.788}, "sites": [["Ce", "1a", 0, 0, 0], ["Rh", "3j", 0.5323, 0.4677, 0], ["Rh", "3k", 0.1986, 0.8014, 0.5], ["Si", "1c", "1/3", "2/3", 0], ["Si", "3k", 0.7978, 0.2022, 0.5]], "relaxed_in": "r²SCAN", "starting_structure": "a calculated one from the Open Quantum Materials Database"}, "values": {"electron_phonon_coupling_lambda": null, "superconducting_temperature_K": null}, "ground_state": {"method": "r²SCAN", "program": "dft", "energy_above_hull_meV_per_atom": 0, "magnetic_order": "antiferromagnetic", "kind_of_order_is_decided_in_this_method": false}, "notes_on_the_results": {"notes": ["No value is given. The ground state has moments, which a run in PBEsol didn't keep, and this calculation is of the crystal without them.", "The run's numbers follow all the same. They may be far off.", "Coupling: λ = 0.16, with 0.34 states per eV per atom at r²SCAN's Fermi level. The density of states is averaged over much less than 0.1 eV, and a mean over that range differs from it. The phonons that couple have a logarithmic mean of 21.3 meV and a root mean square of 25.4 meV, so λ⟨ω²⟩ = 103 meV². That product goes inversely as the mass of the atoms that move, so it weighs light atoms most, and compares the strength of scattering only between crystals of like masses. The highest phonon is 49.6 meV.", "Phonons under 21.3 meV give half of λ. By wavevector, the 41% of the zone that couples most strongly gives half. The three lowest of the 33 branches give 10%. By the atoms that move, Ce gives 0.01, Rh gives 0.11 and Si gives 0.03.", "Transition: the isotropic Eliashberg equations give none down to 0.1 K with an assumed repulsion of μ* = 0.13, or even 0.10.", "The coupling makes the electrons 1 + λ = 1.16 times as heavy, and with that their heat capacity over the temperature is γ = 10.25 mJ/(mol K²) per formula unit. The bands alone give a plasma energy of E = 2.7 eV and a Fermi speed of v = 0.34 × 10⁶ m/s, in the mean over directions. With no isotropic transition, no gap, penetration depth or coherence length is given.", "With an eighth of the points on the mesh for the Fermi surface, λ comes out 1% lower. The full mesh's density of states is within 3% of the converged one. The phonons' own mesh wasn't refined. At q = (0, 0, 0.5) and q = (0.5, 0, 0.5) in the reciprocal axes of the cell that is given, where a distortion would double the primitive cell, the phonons are merely interpolated, so an instability there could be missed.", "The remaining notes are on the crystal's structure and ground state.", "The magnetic order is undecided, since the lowest states are too close to rank with confidence. Only some starts reach its moments, and DFT often gives such a metal moments that the real one lacks, so this one's may not be real."]}, "run_times": {"this_property": ["r²SCAN single point, 2 runs (11 atoms): 13 s (96 k-points) and 31 s (637 k-points) on 4 vCPUs (Intel Xeon).", "r²SCAN relaxation (11 atoms, 270 k-points, 3 steps): 33 s on 4 vCPUs (Intel Xeon).", "r²SCAN DFPT electron–phonon coupling with its ground state, Boltzmann resistivity and Eliashberg equations (11 atoms, 324 k-points, 12-point q-mesh, 6,144-point fine k- and q-mesh): 29 min on 60 vCPUs (Intel Xeon).", "Together these used 29 vCPU-hours."]}}